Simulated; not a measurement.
{"formula": "LiI", "space_group": "Fm-3m", "property": "the optical frequencies, with the atoms that move in each", "method": {"name": "lattice dynamics at Γ, starting from the crystal as relaxed in RPBE", "program": "our DFT code", "run_in": "RPBE", "as_run": ["Our DFT code calculated the vibrations at Γ by perturbation theory in RPBE, for the relaxed crystal."], "in_general": "The harmonic frequencies at the zone centre of the primitive cell are calculated in the ground state's own method and magnetic order, for a metal or an insulator. They leave out the longitudinal shift, anharmonicity and the rest of the zone, so they can't show that a crystal is stable. Against 15 or more crystals' measurements, r²SCAN's and HSE06's highest frequency was typically 2 or 3% off, more if soft. Our DFT code gives the force constants, or VASP the forces on displaced atoms, from which our own scripts take them. The scripts impose the crystal's symmetry and the acoustic sum rule, and find the modes."}, "notes": ["Our DFT code calculated the vibrations at Γ by perturbation theory in RPBE, for the relaxed crystal."], "structure": {"cell": {"a": 6.143}, "sites": [["Li", "4a", 0, 0, 0], ["I", "4b", 0.5, 0.5, 0.5]], "relaxed_in": "RPBE", "starting_structure": "a measured one from the Crystallography Open Database"}, "values": {"lowest_optical_vibration_at_Γ_in_cm⁻¹": 79, "highest_vibration_at_Γ_without_the_longitudinal_shift_in_cm⁻¹": 79}, "notes_on_the_results": {"notes": ["Optical vibrations at Γ in cm⁻¹: 79 (×3). Its kinetic energy is 95% Li. In a polar crystal these are the transverse frequencies.", "Each element's frequency in cm⁻¹, if one of its atoms moved in every primitive cell, all in step, with the other atoms held, as a root mean square over sites and directions: Li 77 and I 18. The root mean square of all the frequencies at Γ, with the three acoustic ones as zero, is 56 cm⁻¹."]}, "run_times": {"this_calculation": ["Our DFT code, RPBE DFPT Γ-point phonons with their ground state (2 atoms, 6×6×6 k-mesh): 2 s on 4 vCPUs (Intel Xeon)."]}}